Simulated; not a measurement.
{"formula": "CaWO4", "space_group": "I4_1/a", "property": "relaxed structure and ground state", "method": {"name": "vdW-DF2", "program": "VASP 6.6.1", "in_general": "The crystal is relaxed with density functional theory in VASP, a plane-wave PAW code, using vdW-DF2, a nonlocal van der Waals functional, with spin. DFT starts from a learned potential's guess (PET-MAD or PET-OMat) where that lies near the starting structure, and from the starting structure too where the guess goes far. A few collinear magnetic orders are tried wherever a moment survives, and the relaxation keeps the starting symmetry unless such an order lowers it. All this is at 0 K, for perfectly ordered crystals, without zero-point energy, spin–orbit coupling or a Hubbard U. VASP gives the energies, forces and stresses, and our own optimiser moves the atoms and the cell, with the stress corrected for the finite cutoff."}, "values": {"volume_Å3_per_atom": 13.93, "density_g_per_cm3": 5.72, "formation_energy_eV_per_atom": -3.05, "band_gap_eV": 3.9, "least_direct_gap_eV": 3.9, "magnetic_order": "none"}, "structure": {"origin_choice": 2, "cell": {"a": 5.353, "c": 11.669}, "sites": [["Ca", "4a", 0, 0.25, 0.125], ["W", "4b", 0, 0.25, 0.625], ["O", "16f", 0.1491, 0.0057, 0.7098]], "relaxed_in": "vdW-DF2", "starting_structure": "a measured one from the Crystallography Open Database", "before_relaxation": {"space_group": "I4_1/a", "origin_choice": 2, "cell": {"a": 5.243, "c": 11.374}, "sites": [["Ca", "4a", 0, 0.25, 0.125], ["W", "4b", 0, 0.25, 0.625], ["O", "16f", 0.1488, 0.0038, 0.7159]]}}, "measured": ["Measured at an unlisted temperature: a = 5.243 Å and c = 11.374 Å (Hazen et al., Journal of Physics and Chemistry of Solids, 1985; COD 9009627). The relaxed volume is 6.9% larger. In the measured cell, the relaxed fractional coordinates put every atom within 0.07 Å of its measured place."], "notes_on_the_results": {"notes": ["Relaxed CaWO₄: space group I4_1/a, 12 atoms in the primitive cell, 13.93 Å³ per atom, 5.72 g/cm³", "Neighbours: Ca has 8 O (4 at 2.50 and 4 at 2.53 Å) [CaO₈ triangular dodecahedron]. W has 4 O at 1.82 Å [WO₄ tetrahedron, angles 107 to 114°]. O has 1 W at 1.82 Å and 2 Ca at 2.50 and 2.53 Å. The shortest Ca–W distance is 3.79 Å, Ca–Ca 3.96 Å and W–W 3.96 Å.", "Formation energy: −3.050 eV per atom, from fcc Ca (space group Fm-3m), bcc W (space group Im-3m) and O₂ molecules.", "Magnetism: no moments survive from a start with parallel spins.", "Band gap (vdW-DF2): 3.90 eV, direct, at Γ."]}, "run_times": {"this_calculation": ["VASP, vdW-DF2 single point, 2 runs (12 atoms): 62 s (32 k-points, spin-polarised, light settings) and 92 s (128 k-points) on 16 vCPUs (AMD EPYC).", "The learned potential PET-OMat, finite-difference Hessian to precondition DFT's relaxation (12 atoms): 10 s on 4 vCPUs (AMD EPYC).", "VASP, vdW-DF2 relaxation (12 atoms, 32 k-points, 3 steps): 1.8 min on 16 vCPUs (AMD EPYC).", "VASP, vdW-DF2 single point with band energies (12 atoms, 75 k-points, bands at 83 k-points): 96 s on 16 vCPUs (Intel Xeon).", "Together these used 96 vCPU-minutes."]}}